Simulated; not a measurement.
{"formula": "RbBiGeS4", "space_group": "P2_1/c", "property": "relaxed structure and ground state", "method": {"name": "r²SCAN", "program": "VASP 6.6.1", "in_general": "The crystal is relaxed with density functional theory in VASP, a plane-wave PAW code, using r²SCAN, a meta-GGA functional, with spin. DFT starts from a learned potential's guess (PET-MAD or PET-OMat) where that lies near the starting structure, and from the starting structure too where the guess goes far. A few collinear magnetic orders are tried wherever a moment survives, and the relaxation keeps the starting symmetry unless such an order lowers it. All this is at 0 K, for perfectly ordered crystals, without zero-point energy, spin–orbit coupling, a Hubbard U or long-range dispersion forces. VASP gives the energies, forces and stresses, and our own optimiser moves the atoms and the cell, with the stress corrected for the finite cutoff.", "caveats": ["Spin–orbit coupling, which is left out, may narrow this gap. In our tests on 266 insulators with bismuth, pooled over methods from PBE and r²SCAN to hybrids and G₀W₀, it took 0.45 eV off the gap in the median, and up to 1.7."]}, "values": {"volume_Å3_per_atom": 28.26, "density_g_per_cm3": 4.16, "formation_energy_eV_per_atom": -0.758, "cohesive_energy_eV_per_atom": 3.42, "band_gap_eV": 2.26, "least_direct_gap_eV": 2.38, "magnetic_order": "none"}, "structure": {"cell": {"a": 6.657, "b": 6.913, "c": 18.087, "beta": 108.11}, "sites": [["Rb", "4e", 0.2198, 0.2469, 0.466], ["Bi", "4e", 0.263, 0.1892, 0.2211], ["Ge", "4e", 0.2929, 0.7281, 0.8409], ["S", "4e", 0.0825, 0.7431, 0.4133], ["S", "4e", 0.0908, 0.6694, 0.7184], ["S", "4e", 0.4857, 0.516, 0.1343], ["S", "4e", 0.5039, 0.0113, 0.1462]], "relaxed_in": "r²SCAN", "starting_structure": "a measured one from the Crystallography Open Database", "before_relaxation": {"space_group": "P2_1/c", "cell": {"a": 6.586, "b": 6.856, "c": 17.981, "beta": 109.07}, "sites": [["Rb", "4e", 0.2097, 0.2431, 0.4646], ["Bi", "4e", 0.2653, 0.1829, 0.2193], ["Ge", "4e", 0.2988, 0.7263, 0.8437], ["S", "4e", 0.087, 0.7398, 0.4152], ["S", "4e", 0.0954, 0.6712, 0.719], ["S", "4e", 0.4796, 0.521, 0.1309], ["S", "4e", 0.4964, 0.0103, 0.1426]]}}, "measured": ["Measured at 153 K: a = 6.586 Å, b = 6.856 Å, c = 17.981 Å and β = 109.07° (Yao et al., Inorganic Chemistry, 2002; COD 4319064). The relaxed volume is 3.1% larger. In the measured cell, the relaxed fractional coordinates put every atom within 0.07 Å of its measured place."], "notes_on_the_results": {"notes": ["Relaxed RbBiGeS₄: space group P2_1/c, 28 atoms in the primitive cell, 28.26 Å³ per atom, 4.16 g/cm³", "Neighbours: Rb has 8 S at 3.38 to 3.65 Å. Bi has 7 S at 2.70 to 3.35 Å. Ge has 4 S at 2.19 to 2.24 Å [GeS₄ tetrahedron, angles 103 to 117°]. S1 has 1 Ge at 2.20 Å, 1 Bi at 2.80 Å (Ge–S–Bi 90°) and 3 Rb (1 at 3.40, 1 at 3.60 and 1 at 3.65 Å). S2 has 1 Ge at 2.24 Å, 2 Bi at 2.73 and 3.05 Å and 1 Rb at 3.38 Å. S3 and S4 have 1 Ge at 2.19 to 2.22 Å, 2 Bi (1 at 2.70 to 2.89 and 1 at 3.29 to 3.35 Å) and 2 Rb at 3.45 to 3.63 Å. The shortest Bi–Ge distance is 3.52 Å and Rb–Ge 3.96 Å.", "Formation energy: −0.758 eV per atom, from bcc Rb (space group Im-3m), rhombohedral Bi (space group R-3m), Ge (space group Fd-3m) and orthorhombic S₈ (space group Fddd).", "Magnetism: no moments survive from a start with parallel spins.", "Band gap (r²SCAN): 2.26 eV, indirect, from a point near k = (0.26, 0.17, −0.5) to the zone-boundary point k = (0.5, 0, 0). At their nearest, the two edges' k-points lie 0.29 Å⁻¹ apart. The least direct gap is 2.38 eV, at the zone-boundary point k = (0.5, 0, 0). Spin–orbit coupling, which is left out, may narrow this gap. In our tests on 266 insulators with bismuth, pooled over methods from PBE and r²SCAN to hybrids and G₀W₀, it took 0.45 eV off the gap in the median, and up to 1.7. Here k is in the reciprocal axes of the conventional cell."]}, "run_times": {"this_calculation": ["VASP, r²SCAN single point, 2 runs (28 atoms): 7.8 min (32 k-points) and 16 min (9 k-points, spin-polarised, light settings) on 16 vCPUs (AMD EPYC).", "The learned potential PET-OMat, finite-difference Hessian to precondition DFT's relaxation (28 atoms): 13 s on 4 vCPUs (AMD EPYC).", "VASP, r²SCAN relaxation (28 atoms, 9 k-points, 4 steps): 9.6 min on 16 vCPUs (AMD EPYC).", "VASP, r²SCAN single point with band energies (28 atoms, 12 k-points, bands at 99 k-points): 36 min on 16 vCPUs (AMD EPYC).", "Together these used 19 vCPU-hours."]}}